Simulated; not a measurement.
{"material": "amorphous La₈₁Al₁₄Hf₅ oxynitride with 5% N", "family": "amorphous high-κ oxides", "design": {"base": "La", "second": "Hf", "second_percent": 5, "third": "Al", "third_percent": 14, "fourth": null, "fourth_percent": 0, "nitrogen": 5}, "nominal_atomic_percent": {"Al": 5.63, "Hf": 2.01, "La": 32.56, "N": 2.99, "O": 56.81}, "method": "One cell of this glass, which learned potentials quenched from the melt and DFT then relaxed. One cell's values scatter about the glass's. Springs kept the hot anions from pairing. So fast a quench leaves more disorder than a real glass has, and the composition may really crystallise or unmix. VASP then calculated the cells in r²SCAN+rVV10 at one k-point, without spin. A cell counts as relaxed if no force is over 0.15 eV/Å. A learned potential proposes how the ions follow a strain or a field, and directions in which it slides are pinned. That can leave one cell's modulus a fifth too high. The moduli are Voigt's averages, an upper bound. Neighbours are counted within 1.32 times the cation's usual distance to its three nearest anions, and their means are over the cations. The mean bond length averages each kind of bond's median. The formation energy is from the elements' crystals and molecules, whose runs had their own cutoff and k-meshes, with no correction. The electrons' responses are plain r²SCAN's. The spectrum is of independent electrons on a finer mesh, with the empty bands raised by HSE06's shift. Tauc's line is fitted where α is 30,000 to 200,000 per cm, and no gap is given where it ends well below the cells' lowest transitions. The index is at 633 nm, from ε∞ in a finite field, with that spectrum's dispersion.", "check_against_measurements": {"summary": "Against measurements on dense films and bulk glasses of oxides and oxynitrides, this method's mean error, and its root-mean-square error in a change, were: density 1% low and 5% (45 cases); Young's modulus 18% low and 21% (29 cases); index 1% high and 3% (34 cases); dielectric constant κ 3% low and 37% (76 cases); Tauc gap 13% low and 23% (31 cases, and 1 with no value). Over amorphous materials of all sorts, they were 1% high and 2% for 50 bond lengths, and 1% high and 13% for 53 coordination numbers. No formation energy or thermal conductivity was compared.", "properties": {"density": {"bar": "met", "least_change_taken_as_resolved": "12%"}, "Young's modulus": {"bar": "missed, with an error in a change of 21% (23% among films), against a bar of 11% and 64% for predicting no change", "least_change_taken_as_resolved": "26%"}, "refractive index": {"bar": "missed, with an error in a change of 4.1% among films, against a bar of 3.5% and 19% for predicting no change", "least_change_taken_as_resolved": "7%"}, "dielectric constant κ": {"bar": "missed, with an error in a change of 37% (45% among films), against a bar of 15% and 90% for predicting no change", "least_change_taken_as_resolved": "57%"}, "Tauc gap": {"bar": "missed, with an error in a change of 23%, against a bar of 9% and 39% for predicting no change", "least_change_taken_as_resolved": "26%"}, "mean bond length": {"bar": "missed, with an error in a change of 2.7% among films, against a bar of 2% and 22% for predicting no change", "least_change_taken_as_resolved": "4%"}, "mean coordination number": {"bar": "missed, with an error in a change of 13% (15% among films), against a bar of 10% and 69% for predicting no change", "least_change_taken_as_resolved": "17%"}}}, "known_limit": "In the comparison with measurements, five of nine films with much La or Zr had a calculated κ of 1.6 to 1.8 times the measured one, though two of LaLuO₃ had a third too little. So a rise in κ that comes from adding either may not be real.", "atoms_in_the_cell": {"Al": 6, "Hf": 2, "La": 33, "N": 3, "O": 58}, "density_g_per_cm3": 6.079, "youngs_modulus_gpa": 71.987, "mean_coordination": 6.098, "mean_bond_length_angstrom": 2.379, "formation_energy_ev_per_atom": -3.497, "bulk_modulus_gpa": 79.747, "shear_modulus_gpa": 26.671, "failures": [], "structure_from_the_learned_potential": {"cubic_cell_side_angstrom": 11.836, "positions_angstrom": {"Al": [[1.606, 9.936, 5.335], [1.991, 1.457, 1.263], [7.239, 3.278, 6.749], [2.156, 3.354, 7.06], [8.216, 5.218, 9.12], [8.727, 0.581, 8.075]], "Hf": [[9.969, 9.292, 9.89], [1.146, 9.222, 8.953]], "La": [[9.355, 6.653, 6.43], [1.339, 0.453, 7.421], [11.245, 6.101, 9.459], [2.135, 6.909, 11.502], [1.818, 6.538, 6.88], [10.323, 10.183, 6.565], [2.544, 6.833, 3.381], [5.315, 6.17, 5.502], [10.618, 7.446, 3.123], [4.214, 10.781, 3.724], [6.703, 7.994, 8.679], [5.649, 1.078, 1.389], [11.734, 4.35, 1.378], [4.946, 4.826, 1.122], [3.267, 2.993, 3.874], [5.599, 8.466, 1.468], [7.116, 0.79, 4.871], [4.304, 9.502, 7.01], [10.691, 2.884, 7.924], [1.305, 9.973, 1.514], [11.325, 0.539, 11.01], [3.705, 10.656, 10.849], [7.744, 2.71, 10.977], [5.235, 1.146, 8.436], [8.549, 6.815, 0.091], [7.369, 9.111, 4.505], [7.204, 10.898, 10.525], [8.403, 4.196, 3.068], [2.11, 3.213, 10.469], [8.901, 10.841, 1.819], [11.34, 0.877, 3.845], [11.803, 4.41, 4.866], [4.732, 4.899, 8.912]], "N": [[7.29, 1.449, 7.273], [7.112, 7.576, 6.326], [0.679, 2.485, 6.298]], "O": [[8.134, 8.711, 10.487], [8.951, 6.761, 8.755], [9.765, 10.685, 11.312], [6.788, 3.195, 1.31], [1.509, 4.484, 3.005], [3.589, 4.982, 11.009], [5.577, 9.317, 11.156], [3.774, 6.978, 1.294], [3.708, 10.265, 1.474], [2.959, 11.004, 5.79], [2.126, 4.463, 8.445], [11.233, 11.37, 1.93], [1.493, 7.243, 9.145], [4.63, 7.08, 7.99], [5.33, 8.345, 3.762], [1.855, 0.117, 0.103], [10.975, 8.479, 8.223], [6.704, 6.301, 1.288], [5.612, 10.524, 8.618], [0.274, 11.087, 5.419], [5.316, 0.528, 10.862], [9.67, 5.603, 4.39], [0.457, 1.882, 9.303], [5.004, 1.286, 3.711], [9.803, 5.628, 1.639], [0.709, 5.0, 11.125], [1.763, 1.099, 2.966], [9.095, 11.518, 4.183], [10.167, 0.738, 7.034], [9.264, 4.566, 10.385], [9.734, 8.546, 5.049], [10.734, 7.809, 10.966], [9.226, 1.422, 9.576], [5.711, 4.154, 6.864], [0.553, 6.665, 4.742], [3.416, 7.443, 5.538], [10.49, 3.06, 3.155], [2.661, 4.457, 5.768], [1.977, 9.394, 3.727], [8.674, 8.51, 2.091], [6.736, 5.805, 9.846], [7.643, 3.165, 5.009], [11.269, 5.212, 7.21], [4.454, 4.949, 3.43], [8.725, 10.633, 8.455], [3.472, 2.457, 1.186], [2.694, 10.513, 8.659], [11.64, 10.729, 9.262], [3.139, 2.024, 7.775], [1.764, 9.205, 10.967], [5.916, 2.984, 9.69], [6.522, 10.871, 2.529], [8.425, 4.23, 7.677], [0.653, 2.369, 0.473], [1.415, 9.02, 6.846], [5.891, 10.691, 5.506], [0.84, 7.472, 1.715], [7.815, 0.676, 0.426]]}}, "structure_relaxed_by_dft": {"cubic_cell_side_angstrom": 11.838, "positions_angstrom": {"Al": [[1.596, 9.946, 5.322], [1.999, 1.443, 1.267], [7.253, 3.271, 6.749], [2.185, 3.361, 7.067], [8.221, 5.207, 9.141], [8.762, 0.557, 8.049]], "Hf": [[9.966, 9.287, 9.887], [1.156, 9.232, 8.967]], "La": [[9.344, 6.641, 6.438], [1.319, 0.46, 7.407], [11.232, 6.098, 9.483], [2.136, 6.897, 11.508], [1.783, 6.544, 6.881], [10.384, 10.151, 6.575], [2.543, 6.879, 3.384], [5.267, 6.081, 5.547], [10.62, 7.465, 3.122], [4.199, 10.843, 3.719], [6.694, 7.972, 8.674], [5.644, 1.068, 1.358], [11.723, 4.344, 1.383], [4.958, 4.818, 1.141], [3.274, 2.998, 3.877], [5.618, 8.454, 1.498], [7.141, 0.827, 4.819], [4.317, 9.487, 6.969], [10.695, 2.89, 7.927], [1.324, 9.984, 1.498], [11.322, 0.535, 11.015], [3.732, 10.658, 10.839], [7.727, 2.693, 10.944], [5.242, 1.116, 8.372], [8.521, 6.834, 0.106], [7.333, 9.121, 4.536], [7.23, 10.915, 10.494], [8.357, 4.257, 3.025], [2.111, 3.201, 10.499], [8.895, 10.852, 1.804], [11.336, 0.867, 3.809], [11.777, 4.403, 4.852], [4.725, 4.882, 8.934]], "N": [[7.33, 1.441, 7.251], [7.074, 7.553, 6.311], [0.693, 2.526, 6.293]], "O": [[8.129, 8.711, 10.471], [8.931, 6.756, 8.767], [9.759, 10.682, 11.31], [6.792, 3.181, 1.301], [1.496, 4.486, 3.013], [3.593, 4.968, 11.03], [5.627, 9.389, 11.256], [3.795, 6.98, 1.29], [3.718, 10.302, 1.473], [2.958, 10.99, 5.782], [2.133, 4.451, 8.463], [11.246, 11.353, 1.894], [1.497, 7.247, 9.143], [4.636, 7.033, 8.003], [5.245, 8.478, 3.764], [1.894, 0.142, 0.058], [10.966, 8.441, 8.241], [6.754, 6.241, 1.407], [5.615, 10.46, 8.636], [0.275, 11.11, 5.391], [5.336, 0.545, 10.826], [9.662, 5.632, 4.386], [0.446, 1.89, 9.31], [5.005, 1.33, 3.717], [9.815, 5.665, 1.635], [0.714, 4.979, 11.131], [1.811, 1.024, 2.963], [9.13, 11.571, 4.148], [10.226, 0.72, 7.048], [9.297, 4.535, 10.376], [9.717, 8.563, 5.053], [10.714, 7.802, 10.979], [9.209, 1.373, 9.582], [5.696, 4.098, 6.876], [0.535, 6.669, 4.742], [3.406, 7.461, 5.569], [10.469, 3.067, 3.136], [2.728, 4.482, 5.804], [1.935, 9.385, 3.716], [8.618, 8.531, 2.078], [6.743, 5.773, 9.901], [7.638, 3.227, 5.002], [11.255, 5.22, 7.214], [4.48, 4.945, 3.456], [8.752, 10.602, 8.419], [3.468, 2.462, 1.187], [2.695, 10.519, 8.65], [11.639, 10.713, 9.265], [3.15, 2.008, 7.766], [1.779, 9.203, 10.971], [5.901, 2.957, 9.65], [6.548, 10.954, 2.59], [8.418, 4.242, 7.682], [0.632, 2.343, 0.513], [1.337, 9.058, 6.84], [5.909, 10.745, 5.542], [0.851, 7.469, 1.716], [7.822, 0.673, 0.421]]}}, "run_times": ["melt and quench on the learned potential PET-MAD-S 1.6 (with VASP's single points, to correct its pressure), 6 runs (97 to 102 atoms): 6,593 to 16,364 s each on 4 vCPUs (AMD EPYC).", "r²SCAN+rVV10 relaxation in VASP, 6 runs (97 to 102 atoms): 1,093 to 9,157 s each on 16 vCPUs (AMD EPYC, Intel Xeon).", "r²SCAN response to a field in VASP, 4 runs (97 to 102 atoms): 3,300 to 5,521 s each on 16 vCPUs (AMD EPYC).", "r²SCAN+rVV10 force constants in VASP, 4 runs (97 to 102 atoms): 1,170 to 3,433 s each on 16 vCPUs (AMD EPYC).", "r²SCAN+rVV10 elastic constants in VASP, 6 runs (97 to 102 atoms): 2,184 to 5,235 s each on 16 vCPUs (AMD EPYC, Intel Xeon).", "HSE06 levels in VASP, 4 runs (97 to 102 atoms): 561 to 657 s each on 16 vCPUs (AMD EPYC).", "r²SCAN optical spectrum in VASP, 4 runs (97 to 102 atoms): 1,363 to 2,899 s each on 16 vCPUs (AMD EPYC, Intel Xeon)."]}